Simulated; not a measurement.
{"formula": "CsTl2Sn2Cl7", "space_group": "Imm2", "property": "Mössbauer parameters", "of": {"nucleus": "119Sn"}, "method": {"name": "r²SCAN+rVV10", "program": "dft", "known_error": "In our tests its isomer shifts missed 27 measured ones by 0.12 mm/s on average, and its splittings were typically a quarter off, and too large for tin(II)."}, "notes": ["The parameters are for atoms at rest. Velocities are for the γ ray of 23.87 keV. The splitting has the sign of eQVzz, for the excited level's tabulated quadrupole moment Q of −132 mb (Stone, IAEA, INDC(NDS)-0833, 2021).", "The isomer shift is against CaSnO₃ or SnO₂, from the density at the nucleus by a straight line that is fitted to the measured shifts of 27 sites. How well it ranks similar crystals hasn't been tested.", "Spin–orbit coupling is left out, which can move the gradients at and beside Tl and Sn. In our tests it moved some heavy elements' by next to nothing, and Bi's in Bi₂Se₃ by over half.", "The remaining notes are on the crystal's structure and ground state.", "Without spin–orbit coupling, the gap in r²SCAN+rVV10 of a halide of Tl or Pb is typically about 10% too narrow.", "With spin–orbit coupling a gap in r²SCAN+rVV10 is usually too narrow, so it needn't be nearer the real one than the gap without."], "structure": {"cell": {"a": 5.564, "b": 23.523, "c": 6.188}, "sites": [["Cs", "2a", 0, 0, 0], ["Tl", "4d", 0, 0.2848, 0.4106], ["Sn", "4d", 0, 0.388, 0.009], ["Cl", "2b", 0, 0.5, 0.1032], ["Cl", "4d", 0, 0.1104, 0.5028], ["Cl", "4d", 0, 0.2677, 0.8877], ["Cl", "4d", 0, 0.4108, 0.6123]], "relaxed_in": "r²SCAN+rVV10", "starting_structure": "a calculated one from the Alexandria database"}, "values": {"sites": {"Sn": {"isomer_shift_mm_per_s": 3.77, "quadrupole_splitting_mm_per_s": 0.99, "Vzz_1e21_V_per_m2": -11.9, "asymmetry": 0.23, "Vzz_axis": "towards a neighbouring Cl"}}}, "ground_state": {"method": "r²SCAN+rVV10", "program": "dft", "energy_above_hull_meV_per_atom": 62, "magnetic_order": "none"}, "notes_on_the_results": {"notes": ["By Löwdin's projections, Sn's valence shell holds 1.81 s and 1.46 p electrons, of which the p orbital along the axis of Vzz holds 0.54 electrons, and the two across it 0.46 each on average. These counts move charge from anions to cations, so they compare only between sites with like neighbours, and to about 0.03 electron. In our tests an imbalance of under 0.2 electron followed the gradient poorly. In a few test crystals an s electron was worth about +3.6 mm/s of shift, and a p electron −0.4."]}, "run_times": {"this_property": ["r²SCAN+rVV10 single point with electric field gradients (12 atoms, 100 k-points): 75 s on 4 vCPUs (Intel Xeon).", "r²SCAN+rVV10 single point (12 atoms, 100 k-points): 99 s on 4 vCPUs (Intel Xeon).", "Together these used 12 vCPU-minutes."]}}